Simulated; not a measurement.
{"formula": "C12H12CoN10O2S2", "space_group": "P2_1/c", "property": "relaxed structure and formation energy", "method": {"name": "r²SCAN+rVV10", "program": "dft", "known_error": "On molecular and organic crystals with hydrogen in our tests, none with a Hubbard U, it put 14 formation energies 0.1 eV per atom below their measured enthalpies, and made volumes 5% too small, on average. Its competing phases and elements may have used any of our builds. Put on one zero, their energies agreed within 0.13 meV per atom in nine of ten, but about one magnetic run in fifty ended in another state."}, "notes": ["The hull is built from a list of measured and predicted phases of these elements, in the same method. Most of those were relaxed by a learned potential and then loosely by DFT, which in a few left the potential's cell as it was.", "In our tests the cohesive energies of 22 transition metals missed by 0.4 eV per atom on average, and a compound carries its elements' errors in proportion.", "The formation energy leaves out zero-point energy, which matters with so much hydrogen.", "The cohesive energy is relative to free atoms, and not to free molecules.", "An organic compound can lie far above the hull and still keep, since its bonds change only over high barriers.", "The groups are judged by their atoms' distances, and leave out bonds to metals.", "A label such as C1 counts that element's sites, in the structure's order.", "Our list of phases has no other structure of this formula, so none was compared.", "Without a U, the gap in r²SCAN+rVV10 of a compound with moments on an open d shell can be several times too narrow.", "r²SCAN+rVV10 can choose the wrong magnetic order, or give one to a crystal that really has none."], "caution": "Some of these results are doubtful; see the notes after them.", "values": {"formation_energy_eV_per_atom": -0.096, "energy_above_hull_meV_per_atom": 240, "cohesive_energy_eV_per_atom": 4.85, "band_gap_eV": 1.38, "gap_is_direct": false, "least_direct_gap_eV": 1.4, "density_g_per_cm3": 1.77, "volume_Å3_per_atom": 10.85, "magnetic_order": "ferromagnetic", "kind_of_order_is_decided_in_this_method": false, "net_moment_μB_per_formula_unit": 3.0, "covalent_groups_of_non_metals_per_formula_unit": {"C5H4N4": 2, "CNS": 2, "H2O": 2}, "dimensions_of_bonding": 0, "is_polar": false, "nearest_neighbours_Å": {"O–H": 0.98, "C–H": 1.08, "C–N": 1.18, "C–S": 1.62, "Co–N": 2.04}, "neighbours": {"Co": "4 N (2 at 2.04 and 2 at 2.14 Å) and 2 O at 2.10 Å [CoN₄O₂ octahedron]", "C1": "1 H at 1.08 Å and 2 N at 1.33 and 1.35 Å (N–C–N 115°)", "C2": "3 N (1 at 1.33, 1 at 1.34 and 1 at 1.38 Å)", "C3 and C6": "1 H at 1.08 Å, 1 N at 1.33 to 1.35 Å and 1 C at 1.37 to 1.41 Å (N–C–C 117 to 124°)", "C4": "1 N at 1.18 Å and 1 S at 1.62 Å (N–C–S 180°)", "C5": "1 H at 1.08 Å and 2 C at 1.37 and 1.41 Å (C–C–C 119°)", "O": "2 H at 0.98 Å (106° apart) and 1 Co at 2.10 Å", "N1": "2 C at 1.34 and 1.35 Å (104° apart) and 1 Co at 2.14 Å", "N2": "1 C at 1.33 Å and 1 N at 1.35 Å (C–N–N 103°)", "N3": "2 C at 1.35 and 1.38 Å and 1 N at 1.35 Å", "N4": "1 C at 1.18 Å and 1 Co at 2.04 Å (C–N–Co 167°)", "N5": "2 C at 1.33 Å (116° apart)", "H1 and H4": "1 O at 0.98 Å, facing 1 N at 1.85 to 1.98 Å (O–H···N 150 to 172°)", "H2, H3, H5 and H6": "1 C at 1.08 Å", "S": "1 C at 1.62 Å"}, "lowest_mixture_of_other_formulas": [{"formula": "C3H6N6", "space_group": "P2_1/c", "share_of_atoms": 0.385, "formation_energy_eV_per_atom": -0.23}, {"formula": "NH4CH2O2N", "space_group": "Ibam", "share_of_atoms": 0.282, "formation_energy_eV_per_atom": -0.731, "structure_is_from": "the Materials Project"}, {"formula": "C", "share_of_atoms": 0.205}, {"formula": "CoS2", "space_group": "Pa-3", "share_of_atoms": 0.077, "formation_energy_eV_per_atom": -0.504, "structure_is_from": "the Materials Project"}, {"formula": "N2", "space_group": "P4_2/mnm", "share_of_atoms": 0.051, "formation_energy_eV_per_atom": -0.047, "structure_is_from": "the Materials Project"}], "energy_above_that_mixture_meV_per_atom": 240}, "structure": {"cell": {"a": 8.336, "b": 12.449, "c": 9.557, "beta": 121.39}, "sites": [["Co", "2a", 0, 0, 0], ["C", "4e", 0.083, 0.1449, 0.7794], ["C", "4e", 0.1397, 0.5406, 0.8756], ["C", "4e", 0.1992, 0.6055, 0.1336], ["C", "4e", 0.3138, 0.6601, 0.5242], ["C", "4e", 0.3403, 0.5311, 0.2051], ["C", "4e", 0.3731, 0.037, 0.6051], ["O", "4e", 0.1957, 0.1214, 0.1356], ["N", "4e", 0.0228, 0.5644, 0.7175], ["N", "4e", 0.0437, 0.1746, 0.6314], ["N", "4e", 0.0988, 0.6079, 0.9682], ["N", "4e", 0.2138, 0.599, 0.5362], ["N", "4e", 0.2751, 0.033, 0.4426], ["H", "4e", 0.1402, 0.1928, 0.1234], ["H", "4e", 0.1963, 0.1815, 0.889], ["H", "4e", 0.1647, 0.6637, 0.1982], ["H", "4e", 0.2633, 0.1059, 0.253], ["H", "4e", 0.4281, 0.5267, 0.337], ["H", "4e", 0.4849, 0.0961, 0.661], ["S", "4e", 0.4508, 0.7439, 0.5062]], "relaxed_in": "r²SCAN+rVV10", "before_relaxation": {"source": "a measured one from the Crystallography Open Database", "space_group": "P2_1/c", "cell": {"a": 8.687, "b": 12.463, "c": 9.776, "beta": 121.85}, "sites": [["Co", "2a", 0, 0, 0], ["C", "4e", 0.0764, 0.1396, 0.7749], ["C", "4e", 0.1429, 0.5381, 0.8734], ["C", "4e", 0.2109, 0.6012, 0.1292], ["C", "4e", 0.3132, 0.6539, 0.5294], ["C", "4e", 0.3447, 0.5282, 0.1954], ["C", "4e", 0.3719, 0.0395, 0.5956], ["O", "4e", 0.186, 0.1268, 0.1251], ["N", "4e", 0.0249, 0.5609, 0.718], ["N", "4e", 0.0336, 0.1698, 0.6299], ["N", "4e", 0.108, 0.6038, 0.966], ["N", "4e", 0.2131, 0.5974, 0.5387], ["N", "4e", 0.2744, 0.0358, 0.4365], ["H", "4e", 0.145, 0.1885, 0.114], ["H", "4e", 0.172, 0.1707, 0.8674], ["H", "4e", 0.1902, 0.6478, 0.1922], ["H", "4e", 0.254, 0.1154, 0.224], ["H", "4e", 0.4176, 0.522, 0.3068], ["H", "4e", 0.4649, 0.0897, 0.644], ["S", "4e", 0.4528, 0.7332, 0.5156]]}}, "measured": ["Measured at an unlisted temperature: a = 8.687 Å, b = 12.463 Å, c = 9.776 Å and β = 121.85° (Personal communication to COD, 2011; COD 3500004). The relaxed volume is 5.8% smaller. In the measured cell, the relaxed fractional coordinates put every atom but H within 0.16 Å of its measured place, and every H within 0.33 Å. A measured place of H is often rough, above all where it was found with X-rays, which hardly see H and put it too near the atom that it is bonded to."], "notes_on_the_results": {"notes": ["DFT reaches this structure both by itself and after a learned potential has taken the relaxation's first steps. No distortion of lower symmetry was looked for, except any that an order of spins or orbitals brings, so the crystal may be unstable against one.", "Its volume ends 6% smaller than in the measured structure from which it began. The calculation leaves out thermal and zero-point expansion.", "The strongest bonds, judged by their lengths, form separate CoC₁₂O₂N₁₀H₁₂S₂ groups, and the shortest contact between those is N–H at 1.85 Å. Between atoms other than H it is O–N at 2.83 Å.", "The formation energy is relative to ferromagnetic fcc Co (lower in r²SCAN+rVV10 than its usual form), graphite, O₂ molecules, N₂ molecules, H₂ molecules and orthorhombic S₈.", "The magnetic order is undecided, since the lowest states are too close to rank with confidence. The spins lie 7.8 Å or more apart and hardly couple, so they would be paramagnetic at all but the lowest temperatures.", "The band gap is indirect, from a point near k = (0.18, 0, −0.44) to the zone-boundary point k = (0, 0.5, 0.5). Both edges of the gap belong to the minority spin. The least direct gap within one spin lies at a point near k = (0.05, 0, −0.44). Here k is in the reciprocal axes of the conventional cell."]}, "run_times": {"relaxation_and_ground_state": ["The learned potential PET-OMat, first guess at the structure, which DFT may not use (78 atoms): 30 s on 4 vCPUs (AMD EPYC).", "r²SCAN+rVV10 single point, 9 runs: from 11 s (78 atoms, 8 k-points, light settings) to 50 s (156 atoms, 4 k-points, spin-polarised, light settings) on 16 vCPUs (Intel Xeon), summing to 5.0 min.", "r²SCAN+rVV10 relaxation, 6 runs (78 atoms, spin-polarised): from 38 s (12 k-points, 2 steps) to 5.3 min (12 k-points, 16 steps) on 16 vCPUs (Intel Xeon), summing to 15 min.", "r²SCAN+rVV10 single point with band energies, 3 runs (78 atoms, 48 k-points, spin-polarised): from 84 s (bands at 10 k-points) to 4.1 min (bands at 65 k-points) on 16 vCPUs (Intel Xeon), summing to 7.6 min.", "Together these used 7.4 vCPU-hours."]}}